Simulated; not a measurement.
{"formula": "KAlGe2O6", "space_group": "C2/c", "property": "effective masses", "method": {"name": "r²SCAN without spin–orbit coupling or phonons, as the bare bands' conductivity masses, averaged over each edge's carriers at 300 K", "program": "The DFT code and BoltzTraP2 26.3.1", "known_error": "We have no test on bands as narrow as its holes', whose masses depend strongly on the functional, and whose real carriers often hop as small polarons, while in our tests the electrons' masses of 12 semiconductors were 8% off HSE06's."}, "notes": ["A carrier's mass is the harmonic mean over directions.", "The distance to the next band is the least at one k-point, among the states within 0.1 eV of the edge.", "Coordinates of k are in the reciprocal axes of the conventional cell.", "The remaining notes are on the crystal's structure and ground state.", "The gap in r²SCAN is typically 20 to 30% too narrow, by our tests."], "caution": "Some of these results are doubtful; see the notes after them.", "structure": {"cell": {"a": 9.996, "b": 11.12, "c": 5.666, "beta": 111.55}, "sites": [["K", "4e", 0, 0.1028, 0.25], ["Al", "4e", 0, 0.7788, 0.25], ["Ge", "8f", 0.1878, 0.4179, 0.1597], ["O", "8f", 0.0757, 0.2981, 0.0341], ["O", "8f", 0.1305, 0.1187, 0.7338], ["O", "8f", 0.1603, 0.4652, 0.4363]], "relaxed_in": "r²SCAN", "starting_structure": "a calculated one from the Alexandria database"}, "values": {"electron_mass_mₑ": 0.45, "electron_masses_by_direction_mₑ": {"at 6° from c": 0.38, "at 6° from the normal to the bc plane": 0.5, "along b": 0.51}, "electron_density_of_states_mass_mₑ": 0.45, "effective_density_of_conduction_states_at_300_K_per_cm3": 7.5e+18, "conduction_bottom_at": "Γ", "distance_to_the_next_conduction_band_eV": 1.49, "hole_mass_mₑ": 6.8, "hole_masses_by_direction_mₑ": {"at 6° from the normal to the bc plane": 4.0, "at 6° from c": 10, "along b": 11}, "hole_density_of_states_mass_mₑ": 9.9, "effective_density_of_valence_states_at_300_K_per_cm3": 7.8e+20, "valence_top_at": "near k = (0.29, 0, 0.4)", "distance_to_the_next_valence_band_eV": 0.0}, "ground_state": {"method": "r²SCAN", "program": "dft", "energy_above_hull_meV_per_atom": 81, "magnetic_order": "none"}, "notes_on_the_results": {"notes": ["A check of the slopes at some points suggests that the interpolation makes the holes about 8% too heavy."]}, "run_times": {"this_property": ["r²SCAN single point with band energies, 6 runs (20 atoms, 36 k-points): from 7 s (bands at 46 k-points) to 36 s (bands at 63 k-points) on 16 vCPUs (Intel Xeon), summing to 2.2 min.", "r²SCAN single point with band energies (20 atoms, 36 k-points, bands at 1 k-point): 15 s on 4 vCPUs (Intel Xeon).", "BoltzTraP2, band interpolation and Boltzmann transport (20 atoms, 6 bands, 630 irreducible k-points): 21 s on 4 vCPUs (AMD EPYC).", "Together these used 37 vCPU-minutes."]}}